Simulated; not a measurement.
{"material": "amorphous SiO₂/largely crystalline HfO₂ with an oxide layer of Ge, at 3.6×10¹⁴ cations/cm²", "family": "thinner and thicker dipole layers between amorphous silica and largely crystalline hafnia", "design": {"dopant": "Ge", "codopant": null, "share": 50, "cations": 4}, "added_cations_1e14_per_cm2": {"Ge": 3.63}, "method": "Learned potentials made this structure. NEP89 quenched the two films, and PET-MAD relaxed them, and then, with every mass set to 25 u, melted the middle of the stack at 5000 K, held it at 3200 K for 4.5 ps, cooled it to 1400 K in 9 ps and then to 100 K, and relaxed it. r²SCAN at 500 eV (PAW, Γ point, dipole correction) then relaxed it for up to 12 steps, towards 0.12 eV/Å. Atoms tagged 0 stayed where the potentials put them, and those tagged 2 moved as one body. The undoped stacks' and crystalline oxides' values were calculated beforehand in the DFT code, with the same PAW files. A threshold shift is the vacuum step of a blank, which is the same stack with a layer of HfO₂, less this stack's. The blank's layer has as many cations as this one. What HSE06 adds to the blank is taken from a blank with eight. No cell was tested for whether bonds still join the silica to the hafnia.", "check_against_measurements": "At this dose the method failed its check. With La, Al and Y, mean shifts from the blank were 0.165 V off, where predicting no shift gives 0.166, though the three came out in the measured order. From the stack with no layer, which wasn't the check's zero, they were 0.05 V off. The measured values were interpolated or scaled from other doses, and the other elements and quantities are unchecked at this one. No measured shift was compared for Ge.", "limits": "There is no silicon channel, gate metal or fixed charge, and the layer was put at the interface by hand. The potentials have no explicit long-range electrostatics. PET-MAD's energies favour large dipoles more than r²SCAN's do, so it probably exaggerates differences between layers. The slab's free faces can set its gap. The melt's height is fixed by an assumed volume for each oxide, which the added thickness mostly repeats.", "note": "This is one small glass. Its step scatters from glass to glass by 0.6 to 1.2 V, depending on the layer, so only the mean of many is a prediction. A state's shares are as the DFT code divides it among the atoms, and another division would give other shares.", "zero_of_the_shifts": "The blank only adds HfO₂ to HfO₂, which should shift nothing, yet its vacuum step lies 0.21 ± 0.05 V from that of the stack with no layer, for an unknown cause. So the zero of these shifts is unsure by about that much, and those from the blank were mostly more negative than the measured ones.", "threshold_shift_of_all_cells_V": {"mean": 0.013, "standard_error": 0.075, "cells": 125, "mean_from_the_stack_with_no_layer": 0.232}, "r2SCAN": {"vacuum_step_hafnia_less_silica_eV": -1.11, "slab_gap_eV": 3.941, "highest_filled_state_shares": {"O": 0.95, "Si": 0.0, "Hf": 0.05, "Ge": 0.0}, "lowest_empty_state_shares": {"O": 0.54, "Si": 0.02, "Hf": 0.35, "Ge": 0.09}, "threshold_shift_V": -0.756, "largest_force_left_eV_per_angstrom": 0.181, "dopants": {"Ge": {"effective_coordination_number": 3.91, "oxygen_bond_angstrom": 1.755, "share_of_its_oxygens_on_Si": 0.25, "share_of_its_oxygens_on_Hf": 0.75}}, "Si_O_Si_bridges": 44, "oxygens_on_one_Si": 8, "O_O_bonds": 0}, "structure_from_the_learned_potentials": {"cell_angstrom": [10.5, 10.5, 28.0], "elements": "O Si O O Si Si O O O O O Si O Si O Si O O Si O O O O Si Si O Si O Si O Si O O O Si Si O O Si O O O Si O Si O Si Si Si O O O Si Si O O O Si O O O O O O O Si O O O O O O O O O Hf Hf O O O O O O O O Hf O O O O O O O Hf O O O O O O Hf Hf O O O O Hf O Hf Hf O O O Hf Hf O O O O Hf O O O Hf O Hf O O O Hf Hf Hf O Hf O Hf O Hf Hf Hf Hf O O Hf O O O O Ge Ge Ge O O Ge O O", "tags": "100000110010011000101101101111001010101110010001001100001110001000001010212211122222122112221212211112211111122111121221112122222222221111221111111111111111", "positions_angstrom": [[8.664, 9.127, 9.716], [5.124, 1.172, 6.379], [5.323, 3.706, 8.717], [8.865, 1.651, 6.082], [7.66, 2.62, 6.601], [10.136, 1.412, 7.052], [7.688, 2.262, 12.302], [3.506, 0.84, 10.353], [8.237, 4.099, 6.349], [4.528, 6.225, 8.723], [10.433, 8.522, 12.415], [8.641, 9.618, 8.209], [7.549, 8.554, 5.358], [2.57, 1.049, 13.541], [2.871, 2.179, 12.359], [0.167, 6.698, 8.743], [8.772, 8.165, 7.507], [3.753, 8.69, 9.184], [2.884, 10.022, 9.606], [9.89, 0.076, 7.931], [10.05, 4.072, 10.414], [5.535, 0.759, 12.742], [0.75, 8.021, 7.947], [9.2, 7.525, 12.742], [1.526, 8.843, 12.16], [2.434, 0.303, 8.243], [7.454, 8.851, 10.745], [7.894, 7.746, 11.835], [2.831, 2.324, 10.708], [3.301, 3.778, 10.011], [5.025, 7.752, 8.768], [9.002, 6.321, 5.539], [5.959, 1.952, 10.468], [10.246, 2.674, 8.081], [8.612, 1.009, 11.854], [6.013, 2.256, 8.914], [9.511, 0.712, 13.166], [3.163, 4.462, 7.32], [10.332, 2.592, 9.762], [1.493, 5.022, 12.007], [7.568, 10.276, 11.522], [3.552, 1.296, 5.999], [1.809, 5.321, 7.018], [2.307, 7.516, 12.753], [9.44, 5.14, 6.567], [1.423, 5.681, 8.571], [2.34, 0.419, 6.633], [0.099, 5.334, 11.241], [8.935, 7.883, 5.899], [7.305, 10.165, 7.485], [1.787, 9.279, 10.6], [9.272, 4.928, 16.519], [4.047, 4.688, 8.712], [1.264, 8.144, 6.398], [5.156, 1.198, 8.017], [0.493, 4.634, 6.297], [6.183, 8.214, 9.905], [6.098, 2.132, 12.078], [9.363, 1.489, 10.471], [9.471, 5.82, 8.045], [0.996, 1.225, 6.228], [10.416, 8.448, 5.494], [9.603, 5.878, 12.45], [2.024, 6.709, 6.151], [6.22, 2.295, 5.889], [6.49, 9.203, 6.436], [7.465, 2.416, 8.205], [5.609, 8.139, 7.292], [10.494, 6.706, 10.338], [2.268, 9.375, 6.111], [1.309, 2.16, 10.193], [5.518, 10.246, 5.702], [4.274, 5.267, 22.592], [3.009, 9.061, 18.296], [6.759, 0.016, 20.825], [8.234, 3.516, 22.212], [9.287, 7.159, 18.489], [0.689, 3.0, 16.56], [0.176, 8.773, 18.947], [1.509, 3.513, 20.826], [4.276, 8.765, 22.589], [6.756, 3.517, 20.829], [9.481, 3.524, 20.624], [4.277, 1.766, 22.589], [8.899, 7.287, 14.3], [5.644, 5.267, 21.119], [4.234, 0.018, 20.632], [6.926, 5.068, 15.15], [9.463, 3.471, 14.11], [1.509, 7.012, 20.828], [1.834, 1.761, 22.639], [9.529, 1.768, 22.578], [6.924, 3.727, 17.679], [0.395, 5.263, 21.111], [6.303, 9.54, 14.967], [7.088, 8.767, 22.64], [1.834, 5.26, 22.641], [8.784, 1.168, 16.468], [2.085, 10.103, 12.984], [2.36, 4.179, 18.3], [9.976, 1.76, 14.809], [0.398, 8.762, 21.109], [4.23, 7.018, 20.634], [5.035, 5.352, 18.905], [8.326, 8.989, 17.85], [4.428, 3.717, 16.4], [1.339, 8.601, 17.342], [0.013, 5.525, 18.893], [4.347, 0.058, 18.581], [0.399, 1.762, 21.108], [7.089, 1.765, 22.639], [3.754, 0.743, 14.652], [5.342, 1.878, 18.92], [9.384, 0.192, 18.4], [4.217, 3.581, 18.354], [1.834, 8.764, 22.64], [5.426, 3.403, 12.782], [6.758, 7.016, 20.83], [1.511, 0.013, 20.823], [9.553, 5.353, 14.573], [5.767, 0.06, 17.175], [5.488, 8.725, 18.929], [9.527, 5.268, 22.585], [6.957, 1.786, 17.248], [9.529, 8.764, 22.58], [8.235, 7.014, 22.213], [4.229, 3.521, 20.634], [9.482, 7.017, 20.624], [7.087, 5.266, 22.642], [2.98, 3.512, 22.218], [8.235, 0.014, 22.21], [5.646, 1.765, 21.118], [9.485, 0.016, 20.624], [2.981, 0.012, 22.216], [1.041, 5.625, 14.763], [6.525, 8.693, 16.802], [3.043, 1.522, 17.903], [4.167, 7.114, 18.405], [2.981, 7.012, 22.218], [5.647, 8.766, 21.117], [1.024, 5.107, 17.243], [7.506, 6.624, 17.621], [0.782, 0.042, 16.869], [5.205, 4.089, 14.634], [3.735, 5.301, 13.981], [10.469, 7.215, 16.869], [2.391, 6.741, 17.419], [1.378, 1.63, 14.436], [2.226, 5.866, 13.398], [7.509, 5.072, 16.812], [1.365, 1.699, 17.497], [7.91, 1.266, 18.874], [0.366, 1.56, 18.94], [5.511, 0.532, 14.474], [5.089, 7.387, 16.699], [6.196, 2.013, 15.216]]}, "structure_after_r2SCAN": {"cell_angstrom": [10.5, 10.5, 28.0], "elements": "O Si O O Si Si O O O O O Si O Si O Si O O Si O O O O Si Si O Si O Si O Si O O O Si Si O O Si O O O Si O Si O Si Si Si O O O Si Si O O O Si O O O O O O O Si O O O O O O O O O Hf Hf O O O O O O O O Hf O O O O O O O Hf O O O O O O Hf Hf O O O O Hf O Hf Hf O O O Hf Hf O O O O Hf O O O Hf O Hf O O O Hf Hf Hf O Hf O Hf O Hf Hf Hf Hf O O Hf O O O O Ge Ge Ge O O Ge O O", "tags": "100000110010011000101101101111001010101110010001001100001110001000001010212211122222122112221212211112211111122111121221112122222222221111221111111111111111", "positions_angstrom": [[8.622, 9.212, 9.732], [5.124, 1.172, 6.379], [5.323, 3.706, 8.717], [8.865, 1.651, 6.082], [7.66, 2.62, 6.601], [10.136, 1.412, 7.052], [7.586, 2.458, 12.22], [3.478, 0.889, 10.35], [8.237, 4.099, 6.349], [4.528, 6.225, 8.723], [10.291, 8.71, 12.296], [8.641, 9.618, 8.209], [7.549, 8.554, 5.358], [2.317, 1.338, 13.496], [2.786, 2.357, 12.29], [0.167, 6.698, 8.743], [8.772, 8.165, 7.507], [3.753, 8.69, 9.184], [2.896, 10.043, 9.605], [9.89, 0.076, 7.931], [10.028, 4.136, 10.426], [5.353, 1.088, 12.719], [0.75, 8.021, 7.947], [9.075, 7.715, 12.652], [1.392, 9.052, 12.164], [2.434, 0.303, 8.243], [7.359, 8.992, 10.708], [7.748, 7.875, 11.783], [2.785, 2.376, 10.651], [3.27, 3.824, 9.979], [5.025, 7.752, 8.768], [9.002, 6.321, 5.539], [5.89, 2.008, 10.457], [10.246, 2.674, 8.081], [8.469, 1.152, 11.852], [6.013, 2.256, 8.914], [9.278, 0.873, 13.224], [3.163, 4.462, 7.32], [10.292, 2.648, 9.764], [1.362, 5.204, 12.087], [7.423, 10.426, 11.472], [3.552, 1.296, 5.999], [1.809, 5.321, 7.018], [2.153, 7.769, 12.857], [9.44, 5.14, 6.567], [1.423, 5.681, 8.571], [2.34, 0.419, 6.633], [-0.002, 5.433, 11.252], [8.935, 7.883, 5.899], [7.305, 10.165, 7.485], [1.784, 9.361, 10.61], [9.003, 5.641, 16.448], [4.047, 4.688, 8.712], [1.264, 8.144, 6.398], [5.156, 1.198, 8.017], [0.493, 4.634, 6.297], [6.14, 8.294, 9.87], [5.996, 2.403, 12.028], [9.308, 1.577, 10.498], [9.471, 5.82, 8.045], [0.996, 1.225, 6.228], [10.416, 8.448, 5.494], [9.449, 6.05, 12.375], [2.024, 6.709, 6.151], [6.22, 2.295, 5.889], [6.49, 9.203, 6.436], [7.465, 2.416, 8.205], [5.609, 8.139, 7.292], [10.468, 6.781, 10.318], [2.268, 9.375, 6.111], [1.27, 2.189, 10.143], [5.518, 10.246, 5.702], [3.797, 6.126, 22.438], [2.548, 9.871, 18.144], [6.281, 0.874, 20.67], [7.756, 4.375, 22.057], [8.904, 7.996, 18.352], [0.268, 3.698, 16.29], [-0.226, 9.613, 18.783], [1.031, 4.372, 20.672], [3.799, 9.624, 22.435], [6.278, 4.376, 20.675], [9.004, 4.383, 20.47], [3.799, 2.625, 22.435], [8.71, 7.534, 14.183], [5.166, 6.126, 20.965], [3.756, 0.877, 20.478], [6.787, 5.485, 15.02], [9.123, 3.707, 13.976], [1.031, 7.872, 20.674], [1.357, 2.62, 22.485], [9.051, 2.627, 22.424], [6.83, 4.532, 17.763], [-0.082, 6.122, 20.957], [6.123, 10.049, 14.967], [6.611, 9.626, 22.486], [1.356, 6.119, 22.487], [8.294, 1.872, 16.376], [1.809, 10.369, 12.991], [1.986, 4.931, 17.93], [9.711, 2.073, 14.783], [-0.079, 9.621, 20.954], [3.753, 7.877, 20.479], [4.572, 6.164, 18.749], [7.864, 9.773, 17.889], [4.609, 4.096, 16.438], [0.891, 9.445, 17.15], [-0.342, 6.385, 18.758], [3.883, 0.87, 18.413], [-0.079, 2.621, 20.954], [6.612, 2.624, 22.485], [3.49, 1.056, 14.622], [4.888, 2.674, 18.81], [8.855, 1.046, 18.259], [3.809, 4.37, 18.266], [1.357, 9.623, 22.485], [5.372, 3.77, 12.616], [6.28, 7.874, 20.675], [1.034, 0.872, 20.668], [9.166, 5.566, 14.459], [5.272, 0.844, 16.982], [5.016, 9.546, 18.792], [9.05, 6.127, 22.431], [6.42, 2.661, 17.106], [9.051, 9.623, 22.426], [7.757, 7.873, 22.058], [3.751, 4.38, 20.48], [9.004, 7.876, 20.469], [6.609, 6.124, 22.488], [2.502, 4.371, 22.064], [7.758, 0.873, 22.055], [5.168, 2.624, 20.963], [9.007, 0.875, 20.469], [2.504, 0.871, 22.061], [0.696, 6.022, 14.75], [6.104, 9.407, 16.859], [2.576, 2.315, 17.79], [3.659, 7.929, 18.267], [2.503, 7.871, 22.064], [5.169, 9.625, 20.963], [0.593, 5.958, 17.039], [7.165, 7.416, 17.378], [0.298, 0.886, 16.657], [5.089, 4.437, 14.487], [3.46, 5.514, 14.077], [10.031, 8.069, 16.706], [1.932, 7.572, 17.232], [1.123, 2.044, 14.278], [1.971, 6.128, 13.476], [7.241, 5.797, 16.726], [0.91, 2.532, 17.369], [7.347, 2.052, 18.721], [-0.123, 2.405, 18.78], [5.246, 0.95, 14.444], [4.656, 8.118, 16.624], [5.928, 2.513, 14.979]]}, "run_times": ["melt and quench of 2 cells with the learned potential PET-MAD, 64 runs (156 atoms): 2,518 to 5,607 s each on 4 vCPUs (AMD EPYC, Intel Xeon).", "r²SCAN relaxation, 128 runs (156 atoms): 89 to 1,239 s each on 16 vCPUs (AMD EPYC, Intel Xeon).", "HSE06 single point, 3 runs (156 atoms): 444 to 1,556 s each on 16 vCPUs (AMD EPYC, Intel Xeon)."]}